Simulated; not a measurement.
{"material": "amorphous SiO₂/largely crystalline HfO₂ with an oxide layer of Al", "family": "dipole layers between amorphous silica and largely crystalline hafnia", "design": {"dopant": "Al", "codopant": null, "share": 50}, "added_cations_1e14_per_cm2": {"Al": 7.26}, "method": "Learned potentials made this structure. NEP89 quenched the two films, and PET-MAD relaxed them, and then, with every mass set to 25 u, melted the middle of the stack at 5000 K, held it at 3200 K for 4.5 ps, cooled it to 1400 K in 9 ps and then to 100 K, and relaxed it. r²SCAN at 500 eV (PAW, Γ point, dipole correction) then relaxed it for up to 12 steps, towards 0.12 eV/Å. Atoms tagged 0 stayed where the potentials put them, and those tagged 2 moved as one body. The undoped stacks' and crystalline oxides' values were calculated beforehand in the DFT code, with the same PAW files. A threshold shift is the vacuum step of a blank, which is the same stack with a layer of HfO₂, less this stack's.", "check_against_measurements": "This method missed its check: for six elements, differences between mean shifts were 0.32 V off, where 0.25 was allowed and predicting no change gives 0.44. That supports a large change's direction, and not its size. The other quantities are unchecked. Measured with Al alone, in other stacks: +40 mV for each 10¹⁴/cm² (Suarez-Segovia et al., IEEE Electron Device Letters), and +0.12 V for 0.56 nm of its oxide (Zheng et al., IEEE Transactions on Electron Devices, 2022).", "limits": "There is no silicon channel, gate metal or fixed charge, and the layer was put at the interface by hand. The potentials have no explicit long-range electrostatics. PET-MAD's energies favour large dipoles more than r²SCAN's do, so it probably exaggerates differences between layers. The slab's free faces can set its gap. The melt's height is fixed by an assumed volume for each oxide, which the added thickness mostly repeats.", "note": "This is one small glass. Its step scatters from glass to glass by 0.6 to 1.2 V, depending on the layer, so only the mean of many is a prediction. A state's shares are as the DFT code divides it among the atoms, and another division would give other shares.", "zero_of_the_shifts": "The blank only adds HfO₂ to HfO₂, which should shift nothing, yet its vacuum step lies 0.26 ± 0.05 V from that of the stack with no layer, for an unknown cause. So the zero of these shifts is unsure by about that much, and those from the blank were mostly more negative than the measured ones.", "threshold_shift_of_all_cells_V": {"mean": 0.183, "standard_error": 0.08, "cells": 128, "mean_from_the_stack_with_no_layer": 0.448}, "r2SCAN": {"vacuum_step_hafnia_less_silica_eV": -1.492, "slab_gap_eV": 4.228, "highest_filled_state_shares": {"O": 0.94, "Si": 0.01, "Hf": 0.0, "Al": 0.04}, "lowest_empty_state_shares": {"O": 0.4, "Si": 0.0, "Hf": 0.6, "Al": 0.0}, "threshold_shift_V": -0.508, "largest_force_left_eV_per_angstrom": 0.062, "dopants": {"Al": {"effective_coordination_number": 3.82, "oxygen_bond_angstrom": 1.76, "share_of_its_oxygens_on_Si": 0.36, "share_of_its_oxygens_on_Hf": 0.52}}, "Si_O_Si_bridges": 44, "oxygens_on_one_Si": 8, "O_O_bonds": 0}, "HSE06_on_that_structure": {"vacuum_step_hafnia_less_silica_eV": -1.574, "slab_gap_eV": 5.355}, "structure_from_the_learned_potentials": {"cell_angstrom": [10.5, 10.5, 28.0], "elements": "O O O O Si O O Si O O O Si O O Si O O Si O O O O O O O O O O Si O Si O Si O O Si O Si O O O O Si O Si O O Si O O Si Si Si O O Si O O O O O Si Si O Si Si O Si Si Si O O O O O O O O O O O Hf Hf O Hf Hf O O O O O O O O O O O O O Hf O Hf O Hf O O O Hf O O O O Hf O O O O O Hf O Hf O Hf Hf Hf Hf Hf Hf Hf Hf O O O Hf Hf O O Hf O O O Hf O Hf O O Al O Al Al Al Al Al Al Al O O O O O O O O O", "tags": "10111101010011110011001101001001100010001001010101010111000000010100100111211111222121211122212122222212121112221111221211211111212212222222111211111111111111111111", "positions_angstrom": [[1.263, 1.919, 9.722], [8.316, 8.392, 5.226], [3.026, 6.571, 13.937], [4.108, 1.372, 10.099], [1.839, 2.74, 10.968], [8.794, 4.822, 11.961], [6.318, 6.711, 5.048], [4.391, 4.627, 10.857], [1.421, 1.264, 5.302], [6.422, 0.962, 10.101], [6.534, 1.057, 5.726], [5.37, 5.598, 5.739], [4.825, 9.316, 10.209], [4.443, 5.571, 9.552], [9.37, 8.834, 11.024], [2.233, 2.084, 12.448], [9.181, 1.003, 5.368], [1.27, 0.757, 8.598], [9.429, 10.104, 12.022], [8.541, 2.197, 11.868], [0.269, 9.429, 5.502], [5.67, 9.144, 5.534], [8.81, 7.555, 11.879], [2.714, 7.391, 8.687], [2.613, 5.385, 7.342], [5.528, 6.608, 14.72], [7.86, 4.992, 7.904], [8.038, 2.604, 7.084], [4.487, 6.582, 13.342], [3.978, 0.631, 5.502], [2.709, 4.539, 5.958], [9.476, 6.09, 9.875], [4.023, 8.875, 11.588], [3.137, 3.019, 6.255], [5.168, 0.045, 7.8], [8.206, 8.943, 8.126], [1.649, 9.849, 9.283], [0.126, 0.5, 5.885], [1.202, 4.577, 5.366], [2.591, 0.856, 7.672], [2.912, 3.904, 10.733], [9.595, 8.329, 7.548], [6.825, 8.054, 5.809], [4.951, 7.909, 12.524], [2.78, 1.459, 6.171], [5.195, 1.766, 12.538], [8.992, 4.563, 5.564], [9.617, 6.194, 11.532], [10.44, 6.802, 5.574], [5.58, 3.546, 10.644], [10.389, 5.257, 6.047], [1.82, 8.299, 9.783], [3.793, 6.082, 8.183], [0.283, 8.227, 10.387], [9.244, 3.557, 9.616], [5.448, 1.973, 10.961], [3.939, 5.173, 5.07], [8.042, 10.459, 7.561], [7.034, 8.044, 7.438], [0.086, 0.824, 7.497], [4.993, 6.322, 7.14], [9.786, 8.22, 5.932], [7.77, 4.099, 6.554], [8.347, 9.039, 9.728], [9.235, 4.966, 8.773], [5.098, 0.2, 9.415], [6.305, 4.276, 5.896], [5.329, 0.082, 6.177], [9.229, 3.447, 11.23], [7.97, 1.132, 6.449], [10.423, 5.112, 7.681], [2.724, 8.058, 11.108], [1.264, 4.394, 14.284], [9.799, 3.455, 19.251], [5.729, 7.008, 22.898], [2.18, 5.259, 17.329], [4.543, 3.597, 19.219], [7.104, 3.509, 19.046], [4.654, 10.411, 19.304], [2.546, 8.571, 16.652], [8.491, 1.756, 21.136], [1.771, 8.753, 22.525], [4.358, 0.004, 21.425], [5.741, 3.557, 15.014], [9.605, 3.506, 21.425], [5.992, 5.257, 18.837], [5.77, 5.251, 20.942], [9.751, 5.203, 17.35], [3.498, 10.062, 12.491], [7.169, 7.027, 18.835], [8.171, 7.002, 22.951], [2.919, 0.004, 22.949], [3.242, 5.254, 21.137], [5.07, 8.059, 17.216], [0.478, 7.006, 22.897], [1.825, 3.399, 19.005], [5.729, 3.504, 22.9], [0.521, 8.752, 20.94], [2.919, 3.504, 22.952], [1.771, 5.254, 22.524], [8.17, 0.003, 22.949], [7.023, 8.753, 22.526], [7.091, 10.413, 18.637], [1.772, 1.752, 22.525], [1.867, 7.158, 18.958], [0.52, 5.254, 20.938], [1.873, 0.06, 18.341], [0.725, 8.912, 18.857], [4.551, 6.845, 19.315], [3.242, 1.755, 21.136], [8.493, 8.753, 21.136], [8.491, 5.255, 21.135], [8.671, 6.992, 17.433], [7.604, 0.969, 14.22], [0.559, 7.303, 14.81], [1.936, 2.073, 16.682], [8.17, 3.505, 22.952], [5.769, 1.746, 20.943], [3.352, 6.944, 17.615], [0.519, 1.745, 20.941], [3.243, 3.494, 17.612], [10.004, 0.023, 19.347], [7.022, 1.752, 22.527], [5.98, 8.847, 18.89], [3.177, 0.227, 16.449], [0.692, 5.306, 18.804], [0.633, 1.682, 18.771], [8.502, 3.466, 17.603], [4.356, 3.505, 21.429], [5.963, 1.57, 18.734], [2.919, 7.004, 22.95], [5.77, 8.752, 20.942], [9.855, 7.001, 19.273], [9.608, 0.005, 21.423], [7.022, 5.254, 22.527], [3.242, 8.754, 21.135], [0.479, 3.506, 22.894], [4.357, 7.006, 21.426], [5.729, 0.005, 22.898], [0.478, 0.004, 22.897], [1.203, 10.37, 15.548], [6.051, 1.577, 15.201], [7.258, 5.161, 16.931], [9.608, 7.005, 21.423], [10.243, 8.447, 17.163], [10.351, 1.815, 14.1], [5.947, 8.383, 15.713], [7.064, 2.074, 16.945], [5.876, 5.099, 15.74], [1.312, 6.104, 13.805], [0.465, 1.464, 15.743], [0.921, 8.61, 15.795], [8.895, 0.958, 13.04], [3.644, 1.136, 13.076], [0.893, 3.048, 13.375], [9.907, 1.969, 17.083], [0.402, 3.333, 11.634], [5.311, 10.051, 15.647], [7.571, 7.999, 16.163], [0.558, 6.107, 12.202], [4.658, 5.34, 12.279], [4.437, 1.713, 17.319], [3.724, 1.282, 14.796], [4.684, 5.194, 17.133]]}, "structure_after_r2SCAN": {"cell_angstrom": [10.5, 10.5, 28.0], "elements": "O O O O Si O O Si O O O Si O O Si O O Si O O O O O O O O O O Si O Si O Si O O Si O Si O O O O Si O Si O O Si O O Si Si Si O O Si O O O O O Si Si O Si Si O Si Si Si O O O O O O O O O O O Hf Hf O Hf Hf O O O O O O O O O O O O O Hf O Hf O Hf O O O Hf O O O O Hf O O O O O Hf O Hf O Hf Hf Hf Hf Hf Hf Hf Hf O O O Hf Hf O O Hf O O O Hf O Hf O O Al O Al Al Al Al Al Al Al O O O O O O O O O", "tags": "10111101010011110011001101001001100010001001010101010111000000010100100111211111222121211122212122222212121112221111221211211111212212222222111211111111111111111111", "positions_angstrom": [[1.194, 1.938, 9.662], [8.316, 8.392, 5.226], [2.996, 6.423, 13.816], [4.114, 1.216, 10.104], [1.782, 2.704, 10.912], [8.798, 4.79, 11.971], [6.318, 6.711, 5.048], [4.374, 4.48, 10.75], [1.421, 1.264, 5.302], [6.437, 0.808, 10.092], [6.534, 1.057, 5.726], [5.37, 5.598, 5.739], [4.838, 9.142, 10.112], [4.439, 5.508, 9.525], [9.424, 8.761, 10.929], [2.216, 1.946, 12.318], [9.181, 1.003, 5.368], [1.27, 0.757, 8.598], [9.553, 10.082, 11.829], [8.464, 2.167, 11.813], [0.269, 9.429, 5.502], [5.67, 9.144, 5.534], [8.94, 7.534, 11.902], [2.766, 7.417, 8.612], [2.613, 5.385, 7.342], [5.522, 6.294, 14.513], [7.86, 4.992, 7.904], [8.038, 2.604, 7.084], [4.453, 6.376, 13.204], [3.978, 0.631, 5.502], [2.709, 4.539, 5.958], [9.379, 6.098, 9.866], [4.033, 8.688, 11.479], [3.137, 3.019, 6.255], [5.168, 0.045, 7.8], [8.206, 8.943, 8.126], [1.684, 9.863, 9.313], [0.126, 0.5, 5.885], [1.202, 4.577, 5.366], [2.591, 0.856, 7.672], [2.879, 3.817, 10.624], [9.595, 8.329, 7.548], [6.825, 8.054, 5.809], [4.945, 7.697, 12.398], [2.78, 1.459, 6.171], [5.196, 1.598, 12.489], [8.992, 4.563, 5.564], [9.646, 6.135, 11.494], [10.44, 6.802, 5.574], [5.558, 3.395, 10.543], [10.389, 5.257, 6.047], [1.836, 8.273, 9.705], [3.793, 6.082, 8.183], [0.288, 8.149, 10.228], [9.254, 3.56, 9.612], [5.467, 1.834, 10.92], [3.939, 5.173, 5.07], [8.042, 10.459, 7.561], [7.034, 8.044, 7.438], [0.086, 0.824, 7.497], [4.993, 6.322, 7.14], [9.786, 8.22, 5.932], [7.77, 4.099, 6.554], [8.313, 8.962, 9.725], [9.235, 4.966, 8.773], [5.106, 0.069, 9.402], [6.305, 4.276, 5.896], [5.329, 0.082, 6.177], [9.2, 3.415, 11.217], [7.97, 1.132, 6.449], [10.423, 5.112, 7.681], [2.699, 7.915, 11.033], [1.355, 4.17, 14.135], [9.768, 2.958, 18.898], [5.692, 6.489, 22.536], [2.143, 4.773, 17.002], [4.52, 3.111, 18.868], [7.088, 3.041, 18.721], [4.632, 9.901, 18.94], [2.423, 8.116, 16.407], [8.455, 1.237, 20.774], [1.735, 8.234, 22.162], [4.321, -0.514, 21.063], [5.713, 3.187, 14.71], [9.568, 2.988, 21.063], [5.96, 4.779, 18.499], [5.733, 4.732, 20.58], [9.72, 4.707, 16.993], [3.525, 9.882, 12.366], [7.134, 6.537, 18.518], [8.134, 6.484, 22.589], [2.882, -0.515, 22.587], [3.206, 4.736, 20.775], [4.978, 7.657, 16.907], [0.441, 6.487, 22.534], [1.801, 2.914, 18.688], [5.692, 2.985, 22.538], [0.484, 8.234, 20.578], [2.883, 2.985, 22.59], [1.734, 4.735, 22.162], [8.134, -0.515, 22.587], [6.987, 8.234, 22.164], [7.078, 9.958, 18.31], [1.735, 1.233, 22.163], [1.832, 6.646, 18.644], [0.483, 4.736, 20.576], [1.876, -0.388, 18.032], [0.754, 8.437, 18.511], [4.509, 6.331, 18.963], [3.205, 1.236, 20.774], [8.457, 8.234, 20.774], [8.454, 4.736, 20.772], [8.646, 6.521, 17.115], [7.565, 0.624, 13.956], [0.378, 6.912, 14.554], [1.84, 1.612, 16.405], [8.133, 2.987, 22.59], [5.733, 1.227, 20.581], [3.303, 6.463, 17.292], [0.482, 1.226, 20.578], [3.202, 3.016, 17.29], [10.0, -0.486, 18.995], [6.985, 1.233, 22.165], [5.992, 8.372, 18.54], [3.15, -0.236, 16.167], [0.654, 4.803, 18.451], [0.587, 1.202, 18.443], [8.454, 2.991, 17.267], [4.32, 2.986, 21.067], [5.926, 1.089, 18.402], [2.883, 6.485, 22.588], [5.733, 8.233, 20.58], [9.811, 6.479, 18.917], [9.571, -0.514, 21.061], [6.986, 4.735, 22.165], [3.205, 8.235, 20.773], [0.442, 2.987, 22.532], [4.32, 6.487, 21.064], [5.693, -0.514, 22.536], [0.442, -0.514, 22.534], [1.152, 9.93, 15.215], [5.961, 1.212, 14.873], [7.234, 4.726, 16.602], [9.571, 6.486, 21.061], [10.181, 8.015, 16.881], [10.318, 1.569, 13.919], [5.904, 8.012, 15.445], [6.978, 1.634, 16.619], [5.852, 4.71, 15.439], [1.325, 5.843, 13.607], [0.403, 0.986, 15.487], [0.83, 8.203, 15.51], [8.876, 0.826, 12.85], [3.598, 0.964, 12.897], [0.895, 2.812, 13.312], [9.811, 1.446, 16.785], [0.357, 3.224, 11.623], [5.194, 9.644, 15.316], [7.506, 7.646, 15.968], [0.647, 5.929, 11.98], [4.616, 5.118, 12.197], [4.371, 1.234, 17.039], [3.645, 1.014, 14.606], [4.649, 4.746, 16.796]]}, "run_times": ["melt and quench of 2 cells with the learned potential PET-MAD, 64 runs (164 atoms): 2,243 to 5,578 s each on 4 vCPUs (AMD EPYC, Intel Xeon).", "r²SCAN relaxation, 128 runs (164 atoms): 92 to 671 s each on 16 vCPUs (AMD EPYC, Intel Xeon).", "HSE06 single point, 4 runs (164 atoms): 344 to 856 s each on 16 vCPUs (AMD EPYC, Intel Xeon)."]}